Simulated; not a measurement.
{"fragment": "C", "formula": "C", "covered_by": "O*, 18 in the cell, or 16.9 a nm²", "face": "Rh(211)", "about": "Part of a network of reactions for the thermal atomic layer deposition of Rh on itself. The slab was cut from the crystal at rev-vdW-DF2's lattice (a = 3.811 Å), and is 8.4 Å thick, with its lowest 50% of atoms held. It has (111) terraces three atoms wide, between (100) steps. In rev-vdW-DF2's tests of this slab with Cl, CO and an adatom, a finer k-mesh than the energies' moved an energy of adsorption by up to 0.02 eV (1.3%), a wider cell (where the site was the same) by 0.006 eV (0.4%), and more held layers by 0.03 eV (1.7%), where the percentages are of those energies' mean size. The clean slab has no moment in rev-vdW-DF2, but r²SCAN+rVV10 has a magnetic state that is 2 meV an atom lower, which isn't used.", "method": "Plane-wave PAW DFT in our DFT code. rev-vdW-DF2 made the structures and vibrations, from starts that learned potentials proposed, and r²SCAN+rVV10, optB88-vdW and RPBE are single points on those structures. optB88-vdW is close kin to rev-vdW-DF2, so their agreement shows little. RPBE has no dispersion, so it binds large fragments too weakly, to the slab and to each other. A star marks what is adsorbed. Energies are electronic, with no zero-point energy unless they say so. PET-MAD ran with D3 dispersion. The slab is Rh72, with its lowest 36 atoms held, in a cell of 1.07 nm² by 25 Å, with a dipole correction. Its k-mesh is 2×2 shifted for structures and 3×3 for energies, which are extrapolated from a Gaussian smearing of 0.2 eV. Each energy had a search for lower electronic states. rev-vdW-DF2's also tested for a magnet, and the other methods have spin only where it found one. In a bond or a structure the slab's atoms are marked (s) and the layer's (l), and z is from the slab's highest atom under the layer alone. Atoms count as bonded within 1.22 times the sum of their covalent radii plus 0.1 Å, and hollows of different stacking aren't told apart. Wavenumbers are with the slab held still, so by the reduced mass the stretch of a bond to one of its atoms is too low, by up to about half where that atom is much the lighter. The layer is held still too, so the stretch of a heavy atom's bond to one of its light atoms can be several times too low. The layer's copies are spectators, and whatever the equation names is added to them. Every structure has that same count, which stay whole on the slab but are arranged anew, and its energy is taken against the layer alone, as its own search arranged it, which needn't be the lowest way. What is added can squeeze the spectators into the rest of a small cell, which can cost more than on a wide face at this coverage. Only a metal atom that is added, bare or in a complex, may bond to spectators, and not if one of its ligands is their like. Any other bond to one counts as another species, and so as another step. Whether such a layer would form, or last at a process's temperature, isn't tested here.", "the_layer_alone_in_rev-vdW-DF2": {"copies_by_their_bonds": {"O to 4 Rh": 6, "O to 3 Rh": 6, "O to 2 Rh": 6}, "copies_under_a_slab_atom": 5, "it_rebuilds_the_face": "It moves atoms of the slab by up to about 1.6 Å."}, "known_errors": ["Against 9 binding energies of H, O and small molecules on Ru, Rh and Ir, derived from measurements, the mean absolute error was 0.33 eV (29% of the mean size) in rev-vdW-DF2, 0.49 (43%) in r²SCAN+rVV10, 0.33 (29%) in optB88-vdW and 0.29 (25%) in RPBE. In rev-vdW-DF2, all of them were too strong. RPBE's error is mostly that of NH₃ and two alkanes, which it binds too weakly or not at all. In rev-vdW-DF2, 7 differences between them of over 0.2 eV (0.61 on average) were 25% off, and 100% had the right sign. So rev-vdW-DF2 missed our pass mark (0.2 eV and 25%, with differences under 50% off and 85% right in sign). Trends between faces are barely tested. No measured case had a halogen, a precursor or a large ligand, or was on Mo or a compound.", "That check is of clean faces. Among spectators only two values were checked, water's binding among O on Ru and CO's barrier to burning among O on Rh (with 0.44 of a layer, against the measured 0.5), and the mean absolute error was 0.18 eV (20% of the mean size) in rev-vdW-DF2, 0.33 (37%) in r²SCAN+rVV10, 0.18 (21%) in optB88-vdW and 0.27 (30%) in RPBE. These are too few for a pass.", "A lower arrangement may exist. A fragment that is no step's reactant has seldom had such a start.", "Of 161 random states and tops on covered faces, a search twice as long from another seed found one lower by over 0.1 eV for 29 (18%), by 1.12 eV at most, and only a higher one for 25. It found one for 1 of the 2 that had none.", "In 14 random cases with no spin in the narrower cells, VASP's r²SCAN+rVV10 gave the saddles' heights over their two ends within 0.008 eV of this program's on average (1.0% of their mean size), and 0.04 eV at worst."], "search": "The learned potential PET-MAD relaxed 124 starts, and then 128 changes to the lowest. Some were set aside, as two spectators came within bonding distance (43 starts); one of the slab's atoms left its site (22 starts); a spectator rose out of contact with the slab (17 starts); it bonded to a spectator (8 starts). Another learned potential relaxed the lowest again. DFT relaxed 5 of the proposed structures.", "reaction": "CH4(g) → C* + 2 H2(g)", "its_energy_eV": {"covered": {"rev-vdW-DF2": 1.09, "r²SCAN+rVV10": 1.16, "optB88-vdW": 1.27, "RPBE": 1.53, "range": "0.44 eV, 35% of their mean size (0.18 eV without RPBE)", "signs": "agree"}, "clean": {"rev-vdW-DF2": 0.93, "r²SCAN+rVV10": 0.93, "optB88-vdW": 1.07, "RPBE": 1.34}}, "rise_from_the_clean_face_eV": {"rev-vdW-DF2": 0.16, "r²SCAN+rVV10": 0.23, "optB88-vdW": 0.2, "RPBE": 0.19, "range": "0.07 eV, 36% of their mean size (0.07 eV without RPBE)", "signs": "agree"}, "in_rev-vdW-DF2": {"bonded": "C to 4 Rh", "bonded_on_the_clean_face": "C to 5 Rh", "bonds_to_the_slab_Å": {"C1–Rh(s)": [1.91, 1.93, 1.97, 1.99]}, "bader_charge_e": -0.42, "work_function_eV": {"the_layer_alone": 6.99, "with_it": 7.12}, "wavenumbers_cm-1": "460 547 745", "to_the_nearest_spectators_Å": ["C1–O(l) 2.70", "C1–O(l) 2.70", "C1–O(l) 2.82"], "structure_Å": "C1 0.00 0.00 -1.78; Rh(s) 0.21 0.29 -3.65; Rh(s) -1.21 -1.46 -2.16; Rh(s) -1.09 0.64 -0.26; Rh(s) 0.77 -1.06 -0.28; O(l) 2.12 -1.67 -1.76; O(l) -2.02 1.79 -1.75; O(l) 1.77 2.19 -1.50"}, "doubts": ["Some of these results are doubtful; see the notes after them."], "notes_on_the_results": {"doubts": ["C*, with the layer, moves an atom of the slab by about 1.48 Å, so it doesn't simply lie on the face as that was cut.", "The layer itself may not last. In rev-vdW-DF2 a structure of it in which one of the slab's atoms left its site lay 0.18 eV lower, and was set aside."]}, "run_times": ["a search for a fragment's layers with the learned potential PET-MAD (97 atoms): 5,657 s on 16 vCPUs (AMD EPYC).", "anneals by molecular dynamics, and relaxations with a learned potential, and not DFT (90 atoms): 47 s on one shared H100.", "relaxations with a learned potential, and not DFT, 2 runs (90 to 91 atoms): 2 s each on one shared H100.", "rev-vdW-DF2 relaxation of a slab in our DFT code, 10 runs (90 to 91 atoms): 100 to 613 s each on 16 vCPUs (AMD EPYC, Intel Xeon).", "rev-vdW-DF2 single point on a slab in our DFT code, with a search for lower electronic states, 3 runs (90 to 91 atoms): 31 to 616 s each on 16 vCPUs (AMD EPYC, Intel Xeon).", "a search for a fragment's poses with the learned potential PET-MAD (73 atoms): 63 s on 16 vCPUs (AMD EPYC).", "a search for a fragment's poses among spectators with the learned potential PET-MAD (91 atoms): 784 s on 16 vCPUs (Intel Xeon).", "r²SCAN+rVV10 single point on a slab in our DFT code, with a search for lower electronic states, 2 runs (90 to 91 atoms): 362 to 440 s each on 16 vCPUs (AMD EPYC, Intel Xeon).", "optB88-vdW single point on a slab in our DFT code, with a search for lower electronic states, 2 runs (90 to 91 atoms): 74 to 241 s each on 16 vCPUs (AMD EPYC, Intel Xeon).", "RPBE single point on a slab in our DFT code, with a search for lower electronic states, 2 runs (90 to 91 atoms): 51 to 81 s each on 16 vCPUs (AMD EPYC, Intel Xeon).", "rev-vdW-DF2 force constants of an adsorbate by finite differences in our DFT code (91 atoms): 193 s on 16 vCPUs (AMD EPYC)."]}